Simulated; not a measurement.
{"formula": "NaIn(TeO3)2", "space_group": "Pbca", "property": "formation and cohesive energy", "units": {"formation energy": "eV per atom", "cohesive energy": "eV per atom"}, "notes": ["The measured volume is a single paper's, mostly at room temperature, and other papers' can differ from it by 1 or 2%.", "These energies are for 0 K, without zero-point motion, and without spin–orbit coupling unless their method names it.", "The starting structure is a measured one from the Crystallography Open Database, with 80 atoms in the primitive cell.", "A method without structure_from relaxed the crystal itself. Its time sums all of its runs on this crystal, with any search of magnetic orders. A method with structure_from starts from that ground state, whose runs its time leaves out, and so does one with relaxed_again_from, which then relaxes the crystal by its own method. Runs on elements and free atoms, which many crystals share, are mostly left out too. Machines differ, so like runs' times can differ severalfold. K-points are counted before symmetry."], "calculated": {"the local density approximation": [{"method": "LDA", "program": "our DFT code", "notes": ["Its PAW files were made for PBE, and in tests two programs' LDA formation energies typically differed by 0.01 eV per atom, and by 0.02 in oxides."], "values": {"formation energy": -1.573}, "volume_above_measured_percent": -5.6, "vCPU_hours": 0.9, "longest_run": "Our DFT code, LDA single point (80 atoms, 12 k-points, spin-polarised): 52 s on 16 vCPUs (Intel Xeon)"}], "GGAs": [{"method": "BLYP", "program": "our DFT code", "values": {"formation energy": -1.305}, "volume_above_measured_percent": 10.8, "vCPU_hours": 1.3, "longest_run": "Our DFT code, BLYP single point with band energies (80 atoms, 8 k-points, bands at 52 k-points): 2.2 min on 16 vCPUs (Intel Xeon)"}, {"method": "PBE", "program": "VASP 6.6.1", "values": {"formation energy": -1.311}, "volume_above_measured_percent": 5.4}, {"method": "PBE", "program": "our DFT code", "values": {"formation energy": -1.299}, "volume_above_measured_percent": 5.5, "vCPU_hours": 0.9, "longest_run": "Our DFT code, PBE single point with band energies (80 atoms, 12 k-points, bands at 52 k-points): 63 s on 16 vCPUs (Intel Xeon)"}, {"method": "PBEsol", "program": "our DFT code", "values": {"formation energy": -1.364}, "volume_above_measured_percent": -0.8, "vCPU_hours": 1.2, "longest_run": "Our DFT code, PBEsol single point (80 atoms, 36 k-points): 1.8 min on 16 vCPUs (AMD EPYC)"}, {"method": "PBEsol", "program": "VASP 6.6.1", "values": {"formation energy": -1.377}, "volume_above_measured_percent": -0.9}, {"method": "revPBE", "program": "our DFT code", "values": {"formation energy": -1.178}, "volume_above_measured_percent": 10.1, "vCPU_hours": 1.2, "longest_run": "Our DFT code, revPBE relaxation (80 atoms, 12 k-points, 9 steps): 84 s on 16 vCPUs (Intel Xeon)"}, {"method": "RPBE", "program": "our DFT code", "values": {"formation energy": -1.17}, "volume_above_measured_percent": 11.6, "vCPU_hours": 1.0, "longest_run": "Our DFT code, RPBE single point with band energies (80 atoms, 8 k-points, bands at 52 k-points): 98 s on 16 vCPUs (AMD EPYC)"}], "GGAs with dispersion forces": [{"method": "BEEF-vdW", "program": "VASP 6.6.1", "values": {"formation energy": -1.338}, "volume_above_measured_percent": 6.8}, {"method": "optB86b-vdW", "program": "VASP 6.6.1", "values": {"formation energy": -1.437}, "volume_above_measured_percent": 0.4}, {"method": "optB88-vdW", "program": "VASP 6.6.1", "values": {"formation energy": -1.479}, "volume_above_measured_percent": 1.7}, {"method": "PBE+D3", "program": "our DFT code", "values": {"formation energy": -1.362}, "volume_above_measured_percent": 0.9, "vCPU_hours": 1.4, "longest_run": "Our DFT code, PBE+D3 single point (80 atoms, 12 k-points, spin-polarised): 1.8 min on 16 vCPUs (AMD EPYC)"}, {"method": "rev-vdW-DF2", "program": "VASP 6.6.1", "values": {"formation energy": -1.421}, "volume_above_measured_percent": 0.9}, {"method": "revPBE+D3", "program": "our DFT code", "values": {"formation energy": -1.301}, "volume_above_measured_percent": 0.6, "vCPU_hours": 1.4, "longest_run": "Our DFT code, revPBE+D3 relaxation (80 atoms, 12 k-points, 8 steps): 2.5 min on 16 vCPUs (AMD EPYC)"}, {"method": "rVV10", "program": "VASP 6.6.1", "values": {"formation energy": -1.449}, "volume_above_measured_percent": 3.7}, {"method": "vdW-DF-cx", "program": "VASP 6.6.1", "values": {"formation energy": -1.392}, "volume_above_measured_percent": -0.8}, {"method": "vdW-DF2", "program": "VASP 6.6.1", "values": {"formation energy": -1.47}, "volume_above_measured_percent": 10.0}, {"method": "vdW-DF3-opt2", "program": "VASP 6.6.1", "values": {"formation energy": -1.451}, "volume_above_measured_percent": 0.0}], "meta-GGAs": [{"method": "LAK", "program": "VASP 6.6.1", "values": {"formation energy": -1.549}, "volume_above_measured_percent": 4.3}, {"method": "MS2", "program": "VASP 6.6.1", "values": {"formation energy": -1.376}, "volume_above_measured_percent": -0.2}, {"method": "revTPSS", "program": "VASP 6.6.1", "notes": ["In our tests this functional took one or more elements, which it isn't run on, to energies that seem too low by over 0.1 eV per atom. A compound could do the same."], "values": {"formation energy": -1.346}, "volume_above_measured_percent": 0.6}, {"method": "r²SCAN", "program": "our DFT code", "values": {"formation energy": -1.459, "cohesive energy": 3.96}, "volume_above_measured_percent": 1.1, "vCPU_hours": 1.1, "longest_run": "Our DFT code, r²SCAN single point with band energies (80 atoms, 12 k-points, bands at 52 k-points): 63 s on 16 vCPUs (AMD EPYC)"}, {"method": "r²SCAN", "program": "VASP 6.6.1", "values": {"formation energy": -1.478, "cohesive energy": 3.96}, "volume_above_measured_percent": 0.7}, {"method": "r²SCAN+D3", "program": "our DFT code", "values": {"formation energy": -1.494}, "volume_above_measured_percent": -0.9, "vCPU_hours": 0.96, "longest_run": "Our DFT code, r²SCAN+D3 single point with band energies (80 atoms, 12 k-points, bands at 52 k-points): 80 s on 16 vCPUs (AMD EPYC)"}, {"method": "r²SCAN+D4", "program": "our DFT code", "values": {"formation energy": -1.497}, "volume_above_measured_percent": -0.4, "vCPU_hours": 1.0, "longest_run": "Our DFT code, r²SCAN+D4 single point with band energies (80 atoms, 12 k-points, bands at 52 k-points): 66 s on 16 vCPUs (AMD EPYC)"}, {"method": "r²SCAN+rVV10", "program": "our DFT code", "values": {"formation energy": -1.507, "cohesive energy": 4.1}, "volume_above_measured_percent": -1.1, "vCPU_hours": 1.4, "longest_run": "Our DFT code, r²SCAN+rVV10 single point (80 atoms, 36 k-points): 1.9 min on 16 vCPUs (AMD EPYC)"}, {"method": "SCAN", "program": "VASP 6.6.1", "values": {"formation energy": -1.478}, "volume_above_measured_percent": -0.1}, {"method": "r²SCAN+rVV10, corrected for spin–orbit coupling", "program": "our DFT code", "structure_from": "r²SCAN+rVV10", "spin_orbit_shift_from": {"formation energy": "r²SCAN+rVV10+SOC in our DFT code"}, "values": {"formation energy": -1.496}, "vCPU_hours": 0.48, "longest_run": "Our DFT code, r²SCAN+rVV10+SOC single point with band energies (80 atoms, 8 k-points, bands at 10 k-points): 1.8 min on 16 vCPUs (Intel Xeon)"}, {"method": "r²SCAN, corrected for spin–orbit coupling", "program": "our DFT code", "structure_from": "r²SCAN", "spin_orbit_shift_from": {"formation energy": "r²SCAN+SOC in our DFT code"}, "values": {"formation energy": -1.447}, "vCPU_hours": 0.41, "longest_run": "Our DFT code, r²SCAN+SOC single point with band energies (80 atoms, 8 k-points, bands at 11 k-points): 93 s on 16 vCPUs (AMD EPYC)"}], "hybrid functionals": [{"method": "B3LYP", "program": "our DFT code", "values": {"formation energy": -1.356}, "volume_above_measured_percent": 6.1, "vCPU_hours": 3.4, "longest_run": "Our DFT code, B3LYP relaxation (80 atoms, 4 k-points, 7 steps): 3.3 min on 32 vCPUs (Intel Xeon)"}, {"method": "HSE06", "program": "our DFT code", "values": {"formation energy": -1.31}, "volume_above_measured_percent": 1.7, "vCPU_hours": 4.2, "longest_run": "Our DFT code, HSE06 relaxation (80 atoms, 4 k-points, 6 steps): 3.5 min on 32 vCPUs (AMD EPYC)"}, {"method": "HSE06+D3", "program": "our DFT code", "values": {"formation energy": -1.372}, "volume_above_measured_percent": -3.1, "vCPU_hours": 5.3, "longest_run": "Our DFT code, HSE06+D3 relaxation (80 atoms, 4 k-points, 8 steps): 6.7 min on 32 vCPUs (AMD EPYC)"}, {"method": "HSEsol", "program": "our DFT code", "values": {"formation energy": -1.373}, "volume_above_measured_percent": -2.4, "vCPU_hours": 14, "longest_run": "Our DFT code, HSEsol relaxation (80 atoms, 4 k-points, 8 steps): 20 min on 32 vCPUs (AMD EPYC)"}, {"method": "PBE0", "program": "our DFT code", "values": {"formation energy": -1.324}, "volume_above_measured_percent": 1.5, "vCPU_hours": 2.8, "longest_run": "Our DFT code, PBE0 relaxation (80 atoms, 4 k-points, 6 steps): 2.1 min on 32 vCPUs (AMD EPYC)"}, {"method": "r²SCAN0", "program": "our DFT code", "values": {"formation energy": -1.427}, "volume_above_measured_percent": -0.7, "vCPU_hours": 3.8, "longest_run": "Our DFT code, r²SCAN0 relaxation (80 atoms, 4 k-points, 7 steps): 4.1 min on 32 vCPUs (Intel Xeon)"}, {"method": "r²SCANh", "program": "our DFT code", "values": {"formation energy": -1.445}, "volume_above_measured_percent": 0.4, "vCPU_hours": 3.4, "longest_run": "Our DFT code, r²SCANh relaxation (80 atoms, 4 k-points, 5 steps): 2.7 min on 32 vCPUs (AMD EPYC)"}, {"method": "HSE06, corrected for spin–orbit coupling", "program": "our DFT code", "structure_from": "HSE06", "spin_orbit_shift_from": {"formation energy": "r²SCAN+SOC in our DFT code"}, "values": {"formation energy": -1.299}, "vCPU_hours": 3.8, "longest_run": "Our DFT code, HSE06+SOC single point (80 atoms, 4 k-points): 5.9 min on 32 vCPUs (AMD EPYC)"}]}, "without_a_value": [{"methods": ["HSE06 in VASP"], "why": "It gave no result. The cell is over our size limit for HSE06 in VASP, which counts its volume, electrons and k-points."}, {"methods": ["AM05 in VASP"], "why": "It ran, and gave no value of this that we count. Its report says: Elemental O couldn't be calculated in AM05, so there is no formation energy."}, {"methods": ["r²SCAN in ABINIT"]}, {"methods": ["r²SCAN-L in VASP"], "why": "Our set-up doesn't run it."}, {"methods": ["OFR2 in VASP"], "why": "Our set-up doesn't run it."}], "notes_on_the_results": {"notes_on_several_methods": [{"methods": ["PBE+D3", "revPBE+D3", "rVV10", "r²SCAN+D3", "r²SCAN+D4", "HSE06+D3"], "note": "Its formation energy is from bcc Na (space group Im-3m), fcc In (space group Fm-3m, not its usual form), trigonal Te (space group P3_121) and O₂ molecules."}]}}